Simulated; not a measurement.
{"formula": "Rb3Tl3CrCl8", "space_group": "C2/m", "property": "refractive index and optical absorption", "method": {"name": "r²SCAN+U+rVV10 by independent particles, moved to HSE06's gap, without excitons, local fields, phonons or spin–orbit coupling", "program": "dft", "known_error": "We have no test on magnets, and in our tests on 54 other crystals with direct gaps over 1.2 eV, it missed the refractive index measured below the gap by 3% on average."}, "notes": ["In a magnet one shift for all transitions is crude, and those within an ion's own shell, which colour many such crystals, are missing. If p, d or f levels of Tl form a band edge, spin–orbit coupling mixes them, which can brighten a weak or forbidden transition, though not one that parity forbids, and can shrink the spread between polarisations.", "The onsets share the error of HSE06's gap. In our tests on 44 magnetic insulators of 3d metals, HSE06 missed the measured gap, mostly an edge of absorption, by 0.7 eV on average, and was usually too wide.", "Coordinates of k are in the reciprocal axes of the conventional cell.", "The remaining notes are on the crystal's structure and ground state.", "In our tests on five chlorides and bromides, the gap in r²SCAN with a U was up to 1.5 eV too narrow.", "r²SCAN+U+rVV10 can choose the wrong magnetic order, or give one to a crystal that really has none.", "With a U, an order of the d orbitals can distort a crystal far more than it really does."], "caution": "Some of these results are doubtful; see the notes after them.", "values": {"refractive_index_at_long_wavelengths": 1.7, "electronic_permittivity": 2.87, "refractive_index_at_589_nm": 1.72, "refractive_index_at_589_nm_by_polarisation": {"at 54° from c": 1.7, "at 19° from a": 1.73, "along b": 1.74}, "birefringence_at_long_wavelengths": 0.037, "birefringence_at_589_nm": 0.04, "abbe_number": 34, "onset_of_direct_absorption_at_1_per_μm_eV": 4.85, "onset_above_band_gap_eV": 1.69, "onset_of_direct_absorption_at_10_per_μm_eV": 6.24, "direct_absorption_at_589_nm_per_μm": 0, "efficiency_of_an_ideal_solar_cell_0.5_μm_thick_by_direct_absorption_percent": 0.5}, "structure": {"cell": {"a": 15.518, "b": 8.913, "c": 9.031, "beta": 124.97}, "sites": [["Rb", "2a", 0, 0, 0], ["Rb", "4e", 0.25, 0.25, 0], ["Tl", "2d", 0, 0.5, 0.5], ["Tl", "4f", 0.25, 0.25, 0.5], ["Cr", "2c", 0, 0, 0.5], ["Cl", "4i", 0.2278, 0, 0.7231], ["Cl", "4i", 0.2519, 0, 0.254], ["Cl", "8j", 0.0008, 0.1939, 0.3095]], "relaxed_in": "r²SCAN+U+rVV10 (U = 1 eV on Cr)", "starting_structure": "a calculated one from the Alexandria database"}, "ground_state": {"method": "r²SCAN+U+rVV10", "program": "dft", "energy_above_hull_meV_per_atom": 65, "magnetic_order": "ferromagnetic", "kind_of_order_is_decided_in_this_method": false}, "notes_on_the_results": {"notes": ["Every transition is moved up by 1.58 eV, which makes the least direct gap 3.19 eV, as in HSE06. The band gap in HSE06 is 3.16 eV, and without phonons nothing is absorbed between the two.", "The transition across r²SCAN+U+rVV10's least direct gap, at a point near k = (0.01, 0.47, −0.48), is weak: its Kane energy 2|p|²/m is 0.04 eV, as a mean over polarisations. No transition at that point up to 3.0 eV higher has a mean Kane energy of 1 eV.", "Direct absorption that is under 1 per μm, but can still matter in a thick piece, begins at the least direct gap of 3.19 eV.", "Some polarisation reaches 1 per μm at 3.19 eV, but from 3.32 to 3.94 eV none does, and only at 5.66 eV do they all. The first polarisation lies at 24° from a and the last along b, 90° apart. In between, the strongest absorption falls back to 0.00 per μm, at 3.60 eV.", "Up to 10 eV, the mean ε₂, smoothed by 0.1 eV, has peaks of 0.19 at 5.0 eV and 4.3 at 8.2 eV.", "Sunlight (AM1.5G) offers 1.2 mA/cm² above the band gap of 3.16 eV, of which a film 500 nm thick on a mirror, with no reflection at its front, absorbs 0.2. With only the radiative loss of a perfect absorber with that gap, a film's efficiency would be 0.5%.", "A weaker band lies below the main absorption, and the onset at 1 per μm may be either's.", "The remaining notes are on the crystal's structure and ground state.", "The crystal's relaxation began in space group R-3m with 15 atoms in the primitive cell, and didn't keep that symmetry.", "The magnetic order is undecided, since the lowest states are too close to rank with confidence. The spins lie 8.9 Å or more apart and hardly couple, so they would be paramagnetic at all but the lowest temperatures.", "The gap depends on the order: in r²SCAN+U+rVV10 and on the same k-points, another state, with opposed spins and no net moment, has a gap that is 0.11 eV wider."]}, "run_times": {"this_property": ["HSE06 single point with band energies (15 atoms, 16 k-points, bands at 5 k-points, spin-polarised): 64 s on 16 vCPUs (Intel Xeon).", "r²SCAN+U+rVV10 single point with independent-particle optics (15 atoms, 108 k-points, 163 bands, k·p interpolation between the k-points, spin-polarised): 40 s on 16 vCPUs (AMD EPYC).", "r²SCAN+U+rVV10 single point with independent-particle optics (15 atoms, 108 k-points, 1 k-point for the optics, 36 empty bands, spin-polarised): 69 s on 16 vCPUs (Intel Xeon).", "Together these used 46 vCPU-minutes."]}}